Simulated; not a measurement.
{"molecule": "BS", "what": "The cross section and rate for the ionisation of boron monosulfide by electrons, with its polarisability, in the gas", "formula": "BS", "about": "Each species is calculated as one molecule in vacuum, in its lowest form found. Molecules are chosen to fill series, and some have never been made.", "series": ["The ions of MS, in the gas"], "method": {"structure": "The lowest form found of the neutral, a doublet, from starts that the learned potential OrbMol-v2 proposed. It was relaxed in ωB97X-D3(BJ), in PySCF.", "cross_section": "The binary-encounter-Bethe (BEB) model of Kim and Rudd (Phys. Rev. A 50, 3954), a formula with no fitted constant, on the binding and kinetic energies of Hartree–Fock orbitals from PySCF 2.15.1. Those are in def2-TZVP. The level with the largest share (95%) of the orbital that ωB97X-D3(BJ)'s ion lacks is moved to ωB97M-V's vertical ionisation energy, as is any that lies above that, and the others keep Hartree–Fock's energies, which are often too deep. The rates depend strongly on those levels, so they're rougher than the peak. It's the total over all the ions that a collision gives, but leaves out excitation followed by autoionisation. Orbitals of like energies are listed together. Atoms beyond Ne have that basis uncontracted, and SBKJC core potentials, after Huo and Kim (Chem. Phys. Lett. 319, 576). Ionisation from those cores is left out.", "on_G₀W₀'s_levels": "The same sum, on ωB97X-D3(BJ)'s orbitals in that basis, with their binding energies from PySCF's G₀W₀ (density-fitted, by analytic continuation), and with no level moved. Each estimates a band of the photoelectron spectrum, without spin–orbit coupling, though beyond about 20 eV a real band often breaks up into satellites. Levels that DFT puts deeper than 40 eV only keep DFT's energies, and are marked so. A level's make-up is Löwdin's, in the free atoms' orbitals. Each spin has levels of its own, which only roughly stand for the ion's multiplets.", "dipole_and_polarisability": "ωB97M-V without its VV10 term, in PySCF, with all electrons in x2c-TZVPPall and diffuse functions. The polarisability is the electronic part alone, from the dipole in small static fields."}, "checks_against_measurements": ["On 13 measured peak cross sections of main-group molecules (etchants, CO2 and halides of Si, Ga, Ge and Sn), BEB on Hartree–Fock's levels is off by a mean of 1.54 Å² (20.6%), and it misses the limits that were set beforehand (20% in values, 50% in their differences, and 85% of those with the right sign). Its mean signed error is -9.8%, and its largest is 3.71 Å². Its differences between related molecules are 38% off, and 10 of the 11 that are clearly not zero have the right sign. On those 13, BEB on G₀W₀'s levels is off by 22.7%, and misses the limits too. On 7 more (alcohols, oxides of nitrogen and C2H2), which are too few to judge, the two are off by 12.5% and 20.6%, or 16.1% and 19.5% with a rough value for SiMe4.", "The rates, and the cross sections away from the peak, aren't checked.", "On 240 measured photoelectron bands up to 20 eV, of 50 small closed-shell molecules with no metal (matched in order), G₀W₀ is off by a mean of 0.24 eV (1.6%) and at most 1.0 eV, which passes the limit of 3% that was set beforehand. On 58 measured first bands of closed shells, many with heavy atoms, G₀W₀ is off by a mean of 0.15 eV (1.3%) and at most 0.5 eV, which passes the limit of 3% that was set beforehand. Radicals' aren't checked.", "On 16 measured polarisabilities (of hydrides, halides, three metallocenes and OsO4), ωB97M-V is off by a mean of 0.31 Å³ (3.6%), which passes the limit of 6% that was set beforehand, as do its trends. It had no case like this one, so this counts as unchecked."], "vertical_ionisation_energy_eV": {"ωB97M-V": 11.22, "PBE0-D3(BJ)": 11.28, "r²SCAN-D4": 11.32, "B2GP-PLYP-D3(BJ)": 11.29, "CCSD(T)": 11.4}, "Hartree–Fock_orbitals_[binding_eV,kinetic_eV,electrons]": [[11.0, 17.5, 2, "moved to the ionisation energy"], [11.4, 17.8, 2, "moved to the ionisation energy"], [12.6, 24.0, 1], [14.8, 25.1, 1], [16.1, 24.9, 1], [26.5, 15.5, 1], [26.6, 17.4, 1], [209.5, 296.9, 2]], "BEB_cross_section_Å²": {"12 eV": 0.209, "15 eV": 1.13, "20 eV": 2.58, "30 eV": 4.27, "50 eV": 5.37, "70 eV": 5.42, "100 eV": 5.06, "200 eV": 3.77, "500 eV": 2.1, "1000 eV": 1.25}, "its_peak": {"eV": 61, "Å²": 5.46}, "BEB_rate_coefficient_for_Maxwellian_electrons_m³_per_s": {"kT = 2 eV": {"value": 1.5e-16, "with_the_methods'_highest_and_lowest_ionisation_energies": [1.4e-16, 1.5e-16]}, "kT = 3 eV": {"value": 1.4e-15, "with_the_methods'_highest_and_lowest_ionisation_energies": [1.3e-15, 1.4e-15]}, "kT = 5 eV": {"value": 8.9e-15, "with_the_methods'_highest_and_lowest_ionisation_energies": [8.5e-15, 8.9e-15]}, "kT = 10 eV": {"value": 4.3e-14, "with_the_methods'_highest_and_lowest_ionisation_energies": [4.2e-14, 4.3e-14]}}, "on_G₀W₀'s_levels": {"G₀W₀_levels_[binding_eV,kinetic_eV,electrons,make-up]": [[11.4, 18.2, 4, "72% S 3p, 25% B 2p"], [11.6, 24.6, 1, "38% B 2p, 30% B 2s"], [14.3, 25.5, 1, "64% S 3p"], [15.1, 25.9, 1, "50% S 3p, 30% B 2s"], [22.9, 16.4, 2, "64% S 3s"], [189.0, 296.4, 2, "100% B 1s", "DFT's"]], "BEB_cross_section_Å²": {"12 eV": 0.18, "15 eV": 1.13, "20 eV": 2.63, "30 eV": 4.43, "50 eV": 5.58, "70 eV": 5.63, "100 eV": 5.24, "200 eV": 3.9, "500 eV": 2.18, "1000 eV": 1.29}, "its_peak": {"eV": 61, "Å²": 5.67}, "BEB_rate_coefficient_for_Maxwellian_electrons_m³_per_s": {"kT = 2 eV": 1.5e-16, "kT = 3 eV": 1.4e-15, "kT = 5 eV": 9.1e-15, "kT = 10 eV": 4.5e-14}, "agreement": "Its first level, at 11.32 eV, is 1% above ωB97M-V's vertical ionisation energy. Its peak is 4% above that on Hartree–Fock's levels, and its rate at kT = 3 eV is 1% above theirs."}, "in_ωB97M-V": {"dipole_moment_D": 0.88, "mean_polarisability_Å³": 5.22}, "atoms_in_ωB97X-D3(BJ)_Å": "B 0.000 0.000 0.000; S -0.944 -1.268 -0.276", "run_times": ["ωB97X-D3(BJ) relaxations of a neutral species, with its vibrations, and its single points in four functionals and with spin–orbit coupling, and its ions at that structure, its Hartree–Fock orbitals and its dipole in small fields, in PySCF (2 atoms): 37 s on 4 vCPUs (AMD EPYC).", "ωB97X-D3(BJ) single points of a neutral and its cation, with the neutral's Hartree–Fock orbitals and G0W0 levels, in PySCF (2 atoms): 13 s on 4 vCPUs (AMD EPYC)."]}